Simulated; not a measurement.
{"formula": "Nd2Cu(SO4)2(TeO3)2", "space_group": "P-1", "property": "band gap", "method": {"name": "HSE06, without phonons or spin–orbit coupling, but for the values that name the coupling", "program": "our DFT code", "known_error": "In our tests on nine magnetic oxides of copper, HSE06's gap was always wider than the measured one, by 1.4 eV on average."}, "notes": ["Whether the gap is direct is judged in the zone of the magnetic cell, which is twice as large as the crystal's primitive cell and folds its bands.", "Real 4f levels can lie within the gap, and absorb light below it.", "Excitations within a partly filled d shell can absorb light far below this gap.", "That is with the moments along c, and is only an estimate, since a magnet's band edges may be other states in the two methods.", "The remaining notes are on the crystal's structure and ground state.", "Nd is calculated as trivalent, with its 4f electrons held in the core, so their moment and levels are left out. Its PAW file is pslibrary's, regenerated with an added f projector that was set by agreement with VASP.", "The ground state's values with spin–orbit coupling are our DFT code's without it, plus the changes that VASP finds in r²SCAN, since our DFT code can't add it with our PAW files that hold 4f electrons in the core.", "r²SCAN can choose the wrong magnetic order, or give one to a crystal that really has none."], "structure": {"cell": {"a": 5.232, "b": 8.027, "c": 8.329, "alpha": 62.01, "beta": 74.24, "gamma": 85.66}, "sites": [["Nd", "2i", 0.0685, 0.2489, 0.5198], ["Cu", "1a", 0, 0, 0], ["Te", "2i", 0.4912, 0.7333, 0.1467], ["S", "2i", 0.2532, 0.7444, 0.7562], ["O", "2i", 0.1339, 0.7461, 0.9353], ["O", "2i", 0.1488, 0.5838, 0.7466], ["O", "2i", 0.1799, 0.9163, 0.5977], ["O", "2i", 0.2547, 0.9279, 0.1496], ["O", "2i", 0.2649, 0.5641, 0.3815], ["O", "2i", 0.2706, 0.1842, 0.7669], ["O", "2i", 0.4553, 0.2594, 0.2777]], "relaxed_in": "r²SCAN", "starting_structure": "a measured one from the Crystallography Open Database"}, "values": {"band_gap_eV": 4.36, "gap_type": "indirect, but nearly direct", "least_direct_gap_eV": 4.39, "band_gap_with_spin_orbit_eV": 4.35, "sizes_of_the_largest_moments_within_atomic_spheres_μB": {"Cu": 0.76}}, "ground_state": {"method": "r²SCAN", "program": "our DFT code", "energy_above_hull_meV_per_atom": 0, "band_gap_eV": 1.77, "band_gap_with_spin_orbit_eV": 1.76, "magnetic_order_without_4f_moments": "antiferromagnetic"}, "notes_on_the_results": {"notes": ["The gap with spin–orbit coupling is HSE06's, less the 0.01 eV that the coupling takes from the gap in VASP's r²SCAN on this structure."]}, "run_times": {"this_property": ["Our DFT code, HSE06 single point with band energies (42 atoms, 18 k-points, bands at 7 k-points, spin-polarised): 18 min on 32 vCPUs (AMD EPYC)."]}}